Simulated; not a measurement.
{"formula": "Ba2NiCuAs2", "space_group": "P-6m2", "property": "a calculation that gave no result", "of": {"calculation": "the spins' linear response", "settings": {"transition": "Curie", "functional": "r2SCAN"}}, "method": {"name": "the spins' linear response, for the crystal as relaxed in r²SCAN", "program": "dft"}, "caution": "The crystal's structure or ground state is in some doubt; see the notes after the results.", "structure": {"cell": {"a": 4.223, "c": 9.527}, "sites": [["Ba", "2g", 0, 0, 0.244], ["Ni", "1c", "1/3", "2/3", 0], ["Cu", "1f", "2/3", "1/3", 0.5], ["As", "1d", "1/3", "2/3", 0.5], ["As", "1e", "2/3", "1/3", 0]], "relaxed_in": "r²SCAN", "starting_structure": "a calculated one from the Open Quantum Materials Database"}, "ground_state": {"method": "r²SCAN", "program": "dft", "energy_above_hull_meV_per_atom": 44, "magnetic_order": "ferromagnetic", "kind_of_order_is_decided_in_this_method": false}, "notes_on_the_results": {"notes": ["The calculation in r²SCAN gave no ordering temperature. On the response's finer mesh some of its spins lose over half of their moment, which makes it another magnetic state, so there are no values.", "The remaining notes are on the crystal's structure and ground state.", "The magnetic order is undecided, since the lowest states are too close to rank with confidence. DFT often gives a metal weak moments that the real one lacks, so this one's may not be real."]}, "run_times": {"this_calculation": ["r²SCAN single point (6 atoms, 147 k-points, spin-polarised, light settings): 12 s on 4 vCPUs (AMD EPYC).", "r²SCAN single point with exchange couplings (6 atoms, 864 k-points, spin-polarised): 5.3 min on 16 vCPUs (AMD EPYC).", "Together these used 85 vCPU-minutes."]}}